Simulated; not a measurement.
{"formula": "BaGeO3", "space_group": "C2/c", "property": "point defect", "of": {"defect": "Ba vacancy", "site": ["Ba", "4c", 0.25, 0.25, 0]}, "method": {"name": "r²SCAN supercell at one k-point, searched from several starting structures in PBEsol, corrected for its size, and set against HSE06's band edges", "program": "VASP 6.6.1, with our DFT code for the band edges and the permittivity, and pydefect 0.10.1 for the correction"}, "notes": ["The remaining notes are on the crystal's structure and ground state.", "The gap in r²SCAN is typically 20 to 30% too narrow, by our tests."], "caution": "Some of these results are doubtful; see the notes after them.", "structure": {"cell": {"a": 13.221, "b": 7.651, "c": 11.681, "beta": 111.69}, "sites": [["Ba", "4c", 0.25, 0.25, 0], ["Ba", "8f", 0.0869, 0.2404, 0.4993], ["Ge", "4e", 0, 0.8319, 0.25], ["Ge", "8f", 0.1243, 0.4577, 0.2468], ["O", "4e", 0, 0.3635, 0.25], ["O", "8f", 0.0479, 0.069, 0.8919], ["O", "8f", 0.1093, 0.3078, 0.7484], ["O", "8f", 0.1253, 0.409, 0.1037], ["O", "8f", 0.2212, 0.4085, 0.3885]], "relaxed_in": "r²SCAN", "starting_structure": "a calculated one from the Alexandria database"}, "values": {"stable_charges": null, "transition_levels": null, "formation_energy_with_fermi_level_at_valence_band_top_eV": null, "formation_energy_with_fermi_level_in_mid_gap_eV": null}, "ground_state": {"method": "r²SCAN", "program": "our DFT code", "energy_above_hull_meV_per_atom": 0, "magnetic_order": "none"}, "notes_on_the_results": {"notes": ["Charges from +2 to −2 were calculated, in a supercell of 90 atoms whose images lie 11.7 Å apart. There, at one mean-value k-point, away from Γ, VASP relaxed 42 defect structures with PBEsol, and then, with r²SCAN, the best at each charge that the defect held. A relaxation stops, often at its first step in the second functional, once it is predicted to gain under 4 meV more in the first or 8 meV in the second, and that gain is counted. One that runs out of steps may have up to 50 meV left. The size correction (after Kumagai and Oba) uses a static permittivity of 7.2 to 8.8 by axis. Of two sites it is on the one that is lowest at a charge of −2, by 0.04 eV in PBEsol. Its other charges were started only there, and on another site its levels may differ.", "The band edges are HSE06's, by our DFT code, 5.4 eV apart. Aligned by the mean electrostatic potential, HSE06's valence-band top lies 0.79 eV below r²SCAN's, and its conduction-band bottom 0.38 eV above r²SCAN's, whose gap is 4.25 eV with the supercell's settings. Unless it is said below, a deep level stays put while those edges move, so its depth changes by that edge's shift.", "The defect's levels aren't settled, since at a charge of +2 a run didn't finish or didn't settle.", "The study goes on without counting those runs of the defect, so none of the numbers below is settled. That leaves no calculated state at a charge of +2, though one there may be stable. It may lie far lower, so any formation energy below may be far too high, and any charge beyond those that were calculated is a guess. As the Fermi level rises through the gap, the defect's charge goes from 0 to −1, then −2. (0/−1) isn't settled: at a charge of 0, a further hole may well be held like the one before it, but this method can't show by how much. (−1/−2) lies 2.18 eV above the valence-band top and 3.24 eV below the conduction-band bottom: its hole traps itself on a single O (one with 2 Ba and 1 Ge neighbours). That comes from the closed shell's own orbital, counted from the band edge, which avoids the self-interaction that spreads such a carrier. This level moves with that edge, so HSE06's shift is no part of its depth. It isn't known whether the defect can turn positive.", "At a charge of −2, its 8 nearest O (at first 2.67 to 2.88 Å away) move by up to 0.4 Å outwards. At a charge of −1 the defect has the trapped hole. 87% of its orbital is on one O. The O's bond to Ge, of 1.72 Å, lengthens by 0.08 Å, and its 2 bonds to Ba, of 2.75 Å, lengthen by between 0.26 and 0.29 Å. The O moves 0.25 Å relative to those neighbours.", "Formation energy, not settled: 2.95 eV with the Fermi level in mid-gap (5.94 eV or less at the valence-band top and −2.46 eV at the conduction-band bottom), under the conditions of growth that favour the defect most, with a chemical potential, counted from the element at 0 K, of −5.79 eV for Ba, in equilibrium with O₂ gas at 1000 K and 1 bar and solid BaGe₄O₉ from the Materials Project. Under the conditions that favour it least, it costs 2.27 eV more. Where the energy is below zero, the defect would form until it had moved the Fermi level.", "At a charge of −1 the defect can capture an electron from the conduction-band bottom, which frees 3.24 eV. Its luminescence isn't settled, since its levels aren't, so these numbers are only for information. The atoms then move, by 3.7 amu^½ Å in mass-weighted distance, and give 1.21 eV to phonons, so the emission peaks at 2.03 eV. Of that relaxation, 0.36 eV is the correction for the cell's size, mostly for the ions' polarisation beyond it. The motion and its forces are only those within the cell. By the forces that set off that motion, the phonons' mean energy is 59 meV, and so the Huang–Rhys factor is 20. That makes the band 0.63 eV wide at half its height in the cold, and 0.70 eV at 300 K. The two states' parabolas cross 0.85 eV up, which is the classical barrier to capture without light. Any error in HSE06's gap passes into these energies.", "At a charge of +2 and 0 at least one starting structure didn't settle, or rearranged the whole cell, and is left out. At a charge of 0 or above, the vacancy's holes can bond the anions around it in many ways. So further starting structures brought those anions together, or moved one towards the empty site. The most promising new structures, if any, were also relaxed in r²SCAN, and count where it finds them clearly lower. A still lower one isn't ruled out.", "These further numbers aren't settled. States at a charge of +1 and 0 aren't counted, since this method can't put a further, loosely held hole on the same footing as the trapped first one. If they are counted, then by r²SCAN's own states, at +1, 0, −1 and −2, without the trapped one, (+1/0) lies 0.75 eV above the valence-band top, and (0/−1) lies 1.13 eV above the valence-band top."], "on_the_method": {"known_error": "This sort of defect wasn't checked systematically, but donors' levels deeper than 0.1 eV were 0.4 eV from measured ones on average, and anion vacancies' 0.6 eV; formation energies were 0.5 eV off for Schottky and Frenkel pairs, nearly all in halides, and a like calculation of neutral oxygen vacancies was 0.8 eV off."}}, "run_times": {"this_property": ["Our DFT code, r²SCAN single point (30 atoms, 18 k-points): 13 s on 4 vCPUs (AMD EPYC).", "Our DFT code, HSE06 single point with band energies (30 atoms, 15 k-points, bands at 1 k-point): 3.1 min on 16 vCPUs (AMD EPYC).", "Our DFT code, r²SCAN single point with band energies (30 atoms, 42 k-points, bands at 4 k-points): 9 s on 16 vCPUs (AMD EPYC).", "Our DFT code, r²SCAN DFPT Γ-point phonons, permittivity and Born charges with their ground state (30 atoms, 18 k-points, further k-points of its own for the field's response): 1.8 min on 16 vCPUs (AMD EPYC).", "pydefect, finite-size charge corrections, 35 runs: 2 to 4 s each on 4 vCPUs, summing to 88 s.", "Its runs, timed or not, include those on the perfect crystal, and any on an element, but not those behind its hull of competing phases."]}}